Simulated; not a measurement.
{"formula": "C10H15Br2Cl3O", "space_group": "P2_1", "property": "band gap under pressure", "method": {"name": "r²SCAN+rVV10, from cells of slightly less and more volume with the shape and atoms relaxed, at 0 K", "program": "dft", "known_error": "In our tests of r²SCAN on nine mostly stiff crystals without moments, the gap's dE/d ln V was on average 1.0 eV from the measured one and its dE/dP 7 meV per GPa, though a soft crystal's error per GPa can be many times that."}, "notes": ["Its molecules, chains or layers are only weakly bound to one another, so the modulus, and any slope per GPa, is rough.", "The remaining notes are on the crystal's structure and ground state.", "In a crystal of molecules, the gap in r²SCAN+rVV10 was typically 35 to 45% narrower than by G₀W₀ in our tests."], "caution": "Some of these results are doubtful; see the notes after them.", "structure": {"cell": {"a": 11.127, "b": 6.122, "c": 11.63, "beta": 115.85}, "sites": [["C", "2a", 0.0165, 0, 0.3201], ["C", "2a", 0.1138, 0.5291, 0.7987], ["C", "2a", 0.1651, 0.3133, 0.8718], ["C", "2a", 0.2139, 0.1547, 0.8017], ["C", "2a", 0.2672, 0.3554, 0.01], ["C", "2a", 0.3271, 0.1536, 0.0908], ["C", "2a", 0.3878, 0.5499, 0.6063], ["C", "2a", 0.4033, 0.21, 0.2316], ["C", "2a", 0.4159, 0.8123, 0.3058], ["C", "2a", 0.4834, 0.0269, 0.3136], ["H", "2a", 0.0147, 0.8684, 0.3819], ["H", "2a", 0.0468, 0.8032, 0.8377], ["H", "2a", 0.1007, 0.9832, 0.2971], ["H", "2a", 0.1384, 0.1232, 0.705], ["H", "2a", 0.1915, 0.5816, 0.77], ["H", "2a", 0.2221, 0.4621, 0.0552], ["H", "2a", 0.2425, -0.0012, 0.8517], ["H", "2a", 0.2475, 0.0373, 0.0769], ["H", "2a", 0.3017, 0.2246, 0.796], ["H", "2a", 0.3284, 0.833, 0.3244], ["H", "2a", 0.3282, 0.4191, 0.5458], ["H", "2a", 0.3813, 0.7411, 0.2105], ["H", "2a", 0.3964, 0.0732, 0.0606], ["H", "2a", 0.466, 0.3529, 0.2443], ["H", "2a", 0.483, 0.6964, 0.3754], ["O", "2a", 0.1012, 0.6801, 0.8838], ["Br", "2a", 0.01, 0.1807, 0.8932], ["Br", "2a", 0.0566, 0.2662, 0.4257], ["Cl", "2a", 0.283, 0.2983, 0.2917], ["Cl", "2a", 0.297, 0.7896, 0.5848], ["Cl", "2a", 0.4035, 0.5199, 0.007]], "relaxed_in": "r²SCAN+rVV10", "starting_structure": "a measured one from the Crystallography Open Database"}, "values": {"gap_slope_with_pressure_meV_per_GPa": -65.1, "gap_slope_with_log_volume_eV": 0.75, "least_direct_gap_slope_with_log_volume_eV": 0.46, "hydrostatic_bulk_modulus_GPa": 11.5}, "ground_state": {"method": "r²SCAN+rVV10", "program": "dft", "energy_above_hull_meV_per_atom": 138, "band_gap_eV": 4.27, "magnetic_order": "none"}, "notes_on_the_results": {"notes": ["With 2% less and more volume (steps of 0.02 in ln V), and the shape and atoms relaxed, the pressure changes by +0.25 and −0.21 GPa, which is a bulk modulus of 11.5 GPa. Each 1% of volume changes a by 0.48%, b by 0.36% and c by 0.30%, and the angles too.", "The r²SCAN+rVV10 gap changes by −15 meV when squeezed and by +15 meV when stretched, so dE/d ln V is 0.75 eV and dE/dP is −65.1 meV per GPa.", "The least direct gap changes by −9 meV when squeezed and by +9 meV when stretched, so its dE/d ln V is 0.46 eV and its dE/dP is −39.7 meV per GPa.", "A slope of under 1 eV in the volume is within the method's error, so even its sign is unsure."]}, "run_times": {"this_property": ["r²SCAN+rVV10 relaxation in a fixed cell, 9 runs (62 atoms, 54 k-points): from 43 s (6 steps) to 5.1 min (10 steps) on 16 vCPUs, summing to 22 min.", "r²SCAN+rVV10 single point with band energies, 3 runs (62 atoms, bands at 26 k-points): from 20 s to 30 s (both of those: 16 k-points) on 16 vCPUs (Intel Xeon), summing to 77 s.", "Together these used 6.1 vCPU-hours."]}}